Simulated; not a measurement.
{"formula": "Na2BaPu2O7", "space_group": "I4/mmm", "property": "effective masses", "method": {"name": "r²SCAN without spin–orbit coupling or phonons, as the bare bands' conductivity masses, averaged over each edge's carriers at 300 K", "program": "The DFT code and BoltzTraP2 26.3.1"}, "notes": ["A carrier's mass is the harmonic mean over directions.", "The distance to the next band is the least at one k-point, among the states within 0.1 eV of the edge.", "The masses are averaged over magnetic domains.", "The moments are held in their order, which a real crystal may have lost at 300 K. Another order, even of nearly the same energy, can halve or double a heavy mass.", "Values are capped at 50 mₑ. A heavier mass is only rough, and the interpolation's noise can make it far too light.", "In reality an actinide's 5f bands are much changed by spin–orbit coupling and by correlation, which are left out, so the figures for any edge that is made of them are only a rough guide.", "The remaining notes are on the crystal's structure and ground state.", "A partly filled 5f shell has several states in r²SCAN, and a calculation can end in one that is up to 0.1 eV per atom above the lowest, with another gap and another ranking of the magnetic orders.", "r²SCAN puts the filled 5f levels of plutonium too high and the empty ones too low, so the real gap may be much wider than r²SCAN's, as it was by 1.5 to 2 eV in our tests of three dioxides.", "r²SCAN can choose the wrong magnetic order, or give one to a crystal that really has none."], "caution": "Some of these results are doubtful; see the notes after them.", "structure": {"cell": {"a": 4.338, "c": 19.744}, "sites": [["Na", "4d", 0, 0.5, 0.25], ["Ba", "2a", 0, 0, 0], ["Pu", "4e", 0, 0, 0.3908], ["O", "2b", 0, 0, 0.5], ["O", "4e", 0, 0, 0.2898], ["O", "8g", 0, 0.5, 0.0997]], "relaxed_in": "r²SCAN", "starting_structure": "a calculated one from the Alexandria database"}, "values": {"electron_mass_mₑ": "over 50", "electron_masses_by_direction_mₑ": {"in the ab plane": "over 50", "along c": "over 50"}, "electron_density_of_states_mass_mₑ": 26, "effective_density_of_conduction_states_at_300_K_per_cm3": 3.4e+21, "distance_to_the_next_conduction_band_of_its_spin_eV": 0.0, "hole_mass_mₑ": 3.8, "hole_masses_by_direction_mₑ": {"in the ab plane": 2.8, "along c": 13}, "hole_density_of_states_mass_mₑ": 4.5, "effective_density_of_valence_states_at_300_K_per_cm3": 2.4e+20, "distance_to_the_next_valence_band_of_its_spin_eV": 0.01}, "ground_state": {"method": "r²SCAN", "program": "dft", "energy_above_hull_meV_per_atom": 53, "magnetic_order": "antiferromagnetic"}, "notes_on_the_results": {"notes": ["Electrons: 94 mₑ in the ab plane and 360 along c, with a harmonic mean of 120. Their density-of-states mass, with all bands and valleys, is 26.2 mₑ. At the edge's own wavevector, the next band of its spin lies 0.02 eV higher. Among the states within 0.1 eV of the edge, that vertical distance falls to zero.", "The gap of these bands, 1.01 eV, is well under HSE06's, 2.66, so their edges may be other states than the real ones, or have other shapes.", "The magnetic cell is twice as large as the crystal's primitive cell. That folds the bands, so the next band can be the same one, brought from another wavevector.", "The remaining notes are on the crystal's structure and ground state.", "The ground state's moments on plutonium are the spins alone, without the orbital moments that spin–orbit coupling brings. The real moments on plutonium, and their order, may be quite different, or they may vanish.", "In its magnetic order, a distortion shifts atoms by up to 0.03 Å, which is averaged out in the structure that is given."], "on_the_method": {"known_error": "We have no test on magnets or on bands as narrow as its electrons' and holes', whose masses depend strongly on the functional, and whose real carriers often hop as small polarons."}}, "run_times": {"this_property": ["r²SCAN single point with band energies, 5 runs (24 atoms, 120 k-points, spin-polarised): from 39 s (bands at 48 k-points) to 3.7 min (bands at 320 k-points) on 16 vCPUs, summing to 8.9 min.", "BoltzTraP2, band interpolation and Boltzmann transport (24 atoms, 26 bands, 452 irreducible k-points): 9 s on 4 vCPUs (AMD EPYC).", "Together these used 2.4 vCPU-hours."]}}